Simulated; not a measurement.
{"formula": "LuCoSi", "space_group": "Pnma", "property": "magnetic moments under pressure", "method": {"name": "r²SCAN, from cells of slightly less and more volume with the shape and atoms relaxed, at 0 K", "program": "dft", "known_error": "In our tests of r²SCAN on three strongly magnetic metals, the net moment's fall with pressure was within 12% of the measured one in two of them, but three times too small in YFe₂, and in 29 crystals whose d ln m/d ln V was 1 or more, another meta-GGA found no magnetic order in half, and typically differed by a factor of two in the rest."}, "notes": ["The remaining notes are on the crystal's structure and ground state.", "r²SCAN can give a metal moments that are too large, or that the real one lacks, and can choose the wrong order."], "values": {"log_moment_slope_with_log_volume": 4.39, "hydrostatic_bulk_modulus_GPa": 121}, "structure": {"cell": {"a": 6.66, "b": 4.096, "c": 6.905}, "sites": [["Lu", "4c", 0.0131, 0.25, 0.1946], ["Co", "4c", 0.3445, 0.25, 0.9337], ["Si", "4c", 0.1992, 0.25, 0.603]], "relaxed_in": "r²SCAN", "starting_structure": "a calculated one from the Materials Project"}, "ground_state": {"method": "r²SCAN", "program": "dft", "energy_above_hull_meV_per_atom": 0, "magnetic_order": "antiferromagnetic"}, "notes_on_the_results": {"notes": ["With 2% less and more volume (steps of 0.02 in ln V), and the shape and atoms relaxed, in the same magnetic order, the pressure changes by +2.53 and −2.31 GPa, which is a bulk modulus of 121 GPa. Each 1% of volume changes a by 0.33%, b by 0.30% and c by 0.37%.", "The integral of the spin density's size, which is 0.37 μB per atom, changes by −8.97% when squeezed and by +8.57% when stretched, so d ln m/d ln V is 4.39."]}, "run_times": {"this_property": ["r²SCAN relaxation in a fixed cell, 6 runs (12 atoms, 504 k-points, spin-polarised): from 48 s (1 step) to 1.7 min (3 steps) on 16 vCPUs (AMD EPYC), summing to 7.1 min."]}}